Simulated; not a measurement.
{"formula": "C19H13N5O2", "space_group": "Cc", "property": "effective masses", "method": {"name": "r²SCAN+rVV10 without spin–orbit coupling or phonons, as the bare bands' conductivity masses, averaged over each edge's carriers at 300 K", "program": "The DFT code and BoltzTraP2 26.3.1"}, "notes": ["A carrier's mass is the harmonic mean over directions.", "The distance to the next band is the least at one k-point, among the states within 0.1 eV of the edge.", "A density-of-states mass gives the effective density of states at 300 K, and can lie under the conductivity mass where a band isn't parabolic.", "Values are capped at 50 mₑ. A heavier mass is only rough, and the interpolation's noise can make it far too light.", "Coordinates of k are in the reciprocal axes of the conventional cell.", "The remaining notes are on the crystal's structure and ground state.", "In a crystal of molecules, the gap in r²SCAN+rVV10 was typically 35 to 45% narrower than by G₀W₀ in our tests."], "values": {"electron_mass_mₑ": 33, "electron_masses_by_direction_mₑ": {"at 5° from c": 17, "at 5° from the normal to the bc plane": 45, "along b": "over 50"}, "electron_density_of_states_mass_mₑ": 13, "effective_density_of_conduction_states_at_300_K_per_cm3": 1.2e+21, "conduction_bottom_at": "zone-boundary point k = (1, 0, 0)", "distance_to_the_next_conduction_band_eV": 0.0, "hole_mass_mₑ": 11, "hole_masses_by_direction_mₑ": {"at 15° from the normal to the bc plane": 7.8, "at 15° from c": 10, "along b": 23}, "hole_density_of_states_mass_mₑ": 8.9, "effective_density_of_valence_states_at_300_K_per_cm3": 6.6e+20, "valence_top_at": "Γ", "distance_to_the_next_valence_band_eV": 0.0}, "structure": {"cell": {"a": 16.078, "b": 9.653, "c": 12.843, "beta": 127.41}, "sites": [["C", "4a", 0, -0.0034, 0], ["C", "4a", 0.0227, 0.4519, 0.4665], ["C", "4a", 0.0422, 0.3485, 0.13], ["C", "4a", 0.0974, 0.0395, 0.5331], ["C", "4a", 0.0997, 0.1104, 0.4397], ["C", "4a", 0.1223, 0.4978, 0.5684], ["C", "4a", 0.132, 0.3993, 0.1505], ["C", "4a", 0.1918, -0.0014, 0.167], ["C", "4a", 0.2016, 0.1651, 0.9057], ["C", "4a", 0.2109, 0.3083, 0.9189], ["C", "4a", 0.1977, 0.1517, 0.4624], ["C", "4a", 0.2812, 0.0827, 1.0067], ["C", "4a", 0.2989, 0.368, 0.0312], ["C", "4a", 0.3497, 0.1476, 0.5039], ["C", "4a", 0.368, 0.1412, 0.1211], ["C", "4a", 0.3767, 0.2844, 0.1327], ["C", "4a", 0.41, 0.4566, 0.8798], ["C", "4a", 0.4202, 0.3835, 0.795], ["C", "4a", 0.4459, 0.0975, 0.5274], ["H", "4a", 0.0118, 0.3751, 0.3975], ["H", "4a", 0.0461, 0.2702, 0.1932], ["H", "4a", 0.135, 0.1168, 0.8174], ["H", "4a", 0.1501, 0.374, 0.8403], ["H", "4a", 0.1888, 0.4538, 0.5787], ["H", "4a", 0.2074, 0.3569, 0.2296], ["H", "4a", 0.3067, 0.4798, 0.0383], ["H", "4a", 0.333, 0.0501, 0.811], ["H", "4a", 0.3337, 0.4809, 0.8534], ["H", "4a", 0.352, 0.347, 0.7009], ["H", "4a", 0.4277, 0.0745, 0.1995], ["H", "4a", 0.4443, 0.3306, 0.2215], ["H", "4a", 0.4959, 0.4464, 0.5695], ["O", "4a", 0.1905, 0.098, 0.2243], ["O", "4a", 0.2723, 0.0858, 0.7175], ["N", "4a", 0.0126, 0.1471, 0.3224], ["N", "4a", 0.2227, 0.28, 0.4579], ["N", "4a", 0.2759, 0.0638, 0.4922], ["N", "4a", 0.3194, 0.2776, 0.4852], ["N", "4a", 0.436, -0.0003, 0.4459]], "relaxed_in": "r²SCAN+rVV10", "starting_structure": "a measured one from the Crystallography Open Database"}, "ground_state": {"method": "r²SCAN+rVV10", "program": "dft", "energy_above_hull_meV_per_atom": 250, "magnetic_order": "none"}, "notes_on_the_results": {"notes": ["The conduction band comes within 0.02 eV of its bottom at Γ too.", "Electrons, whose edge lies at the zone-boundary point k = (1, 0, 0): 17.1 mₑ at 5° from c, 44.7 at 5° from the normal to the bc plane and 110 along b, with a harmonic mean of 33.4. Their band comes within 0.02 eV of that edge at Γ, where the gap counts as direct. Their density-of-states mass, with all bands and valleys, is 13.1 mₑ. At the edge's own wavevector, the next band lies 0.11 eV higher. Among the states within 0.1 eV of the edge, that vertical distance falls to zero.", "The remaining notes are on the crystal's structure and ground state.", "Its volume ends 5% smaller than in the measured structure from which it began. The calculation leaves out thermal and zero-point expansion."], "on_the_method": {"known_error": "We have no test on crystals of molecules or on bands as narrow as its electrons' and holes', whose masses depend strongly on the functional, and whose real carriers often hop as small polarons."}}, "run_times": {"this_property": ["r²SCAN+rVV10 single point with band energies, 5 runs (78 atoms, 16 k-points): from 16 s (bands at 25 k-points) to 4.0 min (bands at 320 k-points) on 16 vCPUs, summing to 8.8 min.", "BoltzTraP2, band interpolation and Boltzmann transport (78 atoms, 13 bands, 181 irreducible k-points): 4 s on 4 vCPUs (AMD EPYC).", "Together these used 2.3 vCPU-hours."]}}